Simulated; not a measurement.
{"formula": "Co0.75Ga0.25Pt3", "space_group": "Pm-3m", "property": "random alloy", "of": {"alloy": "Co1-xGaxPt3", "x": 0.25}, "method": {"name": "r²SCAN on a special quasirandom cell of 64 atoms, at 0 K and without the entropy of mixing", "program": "The DFT code, and icet 4.0 for the arrangement", "known_error": "We have no test on such alloys, and in our tests on eight alloys of two metals, the mixing energy missed the measured or fitted one by 17 meV per atom on average, and by 48 in Cu–Au."}, "notes": ["In our tests on metals, r²SCAN made strong magnets' moments 14% too large on average, and gave moments to many that have no magnetic order, which can also shift a mixing energy.", "Spin–orbit coupling is left out, though it is strong on Pt, and can change or remove the moments, and with them the order and any gap.", "The cell holds only 4 Ga atoms, so it is a rough stand-in for a random alloy.", "The distances are means over each shared site's 12 nearest atoms.", "The formation energy is relative to ferromagnetic fcc Co (lower in r²SCAN than its usual form), α-Ga and fcc Pt.", "r²SCAN puts the magnetic metals Cr, Fe and Co too low in energy beside many of their compounds, so one that has been made can seem unstable, most of all where that element is among its competing phases. In our tests, the formation energies of CoSb, Co₂P, Zr₂Co, HfCo₂, FeGe, FeSi and Cr₃Si lay about 0.1 to 0.2 eV per atom above measured ones, but those of Pt's alloys with Cr or Fe (CrPt₃, FePt, FePt₃ and Fe₃Pt) lay about as far below."], "values": {"mixing_energy_meV_per_atom": 10.9, "interaction_parameter_eV_per_shared_site": 0.232, "formation_energy_eV_per_atom": -0.204, "net_spin_moment_μB_per_atom": 0.58, "mean_sizes_of_spin_moments_in_atomic_spheres_μB": {"Co": 2.29, "Pt": 0.23}, "density_g_per_cm3": 18.38, "volume_Å3_per_atom": 14.61, "volume_above_vegards_law_percent": 0.0, "mean_nearest_neighbour_distances_Å": {"Co–Pt": 2.74, "Ga–Pt": 2.75}}, "structure": {"cell": {"a": 3.881}, "sites": [[{"Co": 0.75, "Ga": 0.25}, "1a", 0, 0, 0], ["Pt", "3c", 0, 0.5, 0.5]], "relaxed_in": "r²SCAN", "starting_structure": "one between the relaxed CoPt3 and Pt3Ga, both begun in the structure of CoPt3, which is a measured one from the Crystallography Open Database"}, "ground_state": {"method": "r²SCAN", "program": "dft", "energy_above_hull_meV_per_atom": 13}, "notes_on_the_results": {"notes": ["By a learned potential, Pt3Ga would distort in this structure and gain 8 meV per atom. Its energy and volume leave that out, while the alloy's cell was free to distort, so the mixing energy may be too low, and the departure from Vegard's law may be the distortion's.", "The mixing energy takes the end members on their usual meshes, and would be 12.2 meV per atom with them on the cell's own k-points. In our tests on small cells of metals, the k-points left errors of up to 4 meV per atom in the mixing energy.", "The cell's spins were started in the ferromagnetic order that was found for CoPt3. No other start was tried, so a lower state may exist, and a real alloy's spins may be disordered. The mixing energy is taken from each end member's own lowest state, which for Pt3Ga has no moments.", "The structure is the supercell's average, in CoPt3's symmetry, and the atoms lie up to 0.02 Å from its sites. A learned potential took the relaxation's first steps, and DFT finished it."]}, "run_times": {"this_property": ["r²SCAN single point, 9 runs: from 4 s (4 atoms, 686 k-points, light settings) to 38 s (8 atoms, 810 k-points, spin-polarised) on 4 vCPUs, summing to 1.8 min.", "r²SCAN single point (16 atoms, 256 k-points, spin-polarised, light settings): 11 s on 16 vCPUs (AMD EPYC).", "r²SCAN relaxation (4 atoms, 686 k-points, spin-polarised, 4 steps): 11 s on 4 vCPUs (Intel Xeon).", "r²SCAN relaxation (4 atoms, 3,456 k-points, spin-polarised, 4 steps): 35 s on 16 vCPUs (AMD EPYC).", "r²SCAN single point (8 atoms, 810 k-points, spin-polarised): 58 s on 16 vCPUs (Intel Xeon).", "r²SCAN single point with band energies (4 atoms, 3,456 k-points, bands at 140 k-points, spin-polarised): 20 s on 4 vCPUs (Intel Xeon).", "r²SCAN single point with density of states (4 atoms, 2,916 k-points, spin-polarised): 11 s on 4 vCPUs (Intel Xeon).", "r²SCAN+SOC single point with density of states (4 atoms, 2,916 k-points): 83 s on 16 vCPUs (AMD EPYC).", "The learned potential PET-MAD, first guess at the structure, which DFT may not use (4 atoms): 14 s on 4 vCPUs (AMD EPYC).", "r²SCAN single point, 6 runs (4 atoms): from 4 s (686 k-points, light settings) to 13 s (2,000 k-points, spin-polarised) on 4 vCPUs (AMD EPYC), summing to 38 s.", "r²SCAN single point (64 atoms, 5×5×5 k-mesh, spin-polarised): 22 min on 16 vCPUs (AMD EPYC).", "r²SCAN relaxation, 2 runs (4 atoms): 6 s (686 k-points, 4 steps) and 9 s (3,456 k-points, 5 steps) on 4 vCPUs (AMD EPYC).", "r²SCAN relaxation (64 atoms, 48 k-points, spin-polarised, 4 steps): 11 min on 16 vCPUs (AMD EPYC).", "r²SCAN single point with band energies (4 atoms, 686 k-points, bands at 140 k-points): 6 s on 4 vCPUs (AMD EPYC).", "The learned potential PET-OMat, relaxations of the shaken end members, with the choice of their supercell (64 atoms): 51 s on 4 vCPUs (AMD EPYC).", "icet and the learned potential PET-OMat, search for a special quasirandom structure, and its relaxation to start DFT from (64 atoms): 19 s on 4 vCPUs (AMD EPYC).", "Together these used 10 vCPU-hours.", "Of these, the runs added for a random alloy's supercell (methods run: r²SCAN, a learned potential) used 9.6 vCPU-hours.", "A calculation may also rest on runs that weren't added for it.", "Its runs, timed or not, include those on its pure end members."]}}